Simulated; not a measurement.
{"title": "On ZnF₂(110), BCl₃ hands one Cl to one Zn atom, and leaves with one of the surface's halogen atoms", "sort": "barrier of a ligand exchange", "process": "A model of a step in thermal atomic layer etching. Materials and reagents are varied systematically, so this pair needn't be a known or workable etch.", "equation": "F* + BCl₃ → Cl* + BFCl₂", "notation": "A star marks what is bound to the surface. Each gas is the one written molecule, though some would condense or form dimers, as those of Al and Ga do strongly.", "surface": "ZnF₂(110). The reacting atom is one of the top Zn atoms, chosen for its low coordination. It starts with 5 F as neighbours, of which no F is terminal. Only paths that hand the ligand to that atom were searched.", "series": [{"series": "On fluorides and fluorinated surfaces, BCl₃ hands one Cl to a metal atom, and leaves with one of the surface's halogen atoms", "what_changes": "the surface", "here": "ZnF₂(110)"}, {"series": "On surfaces of ZnF₂, BCl₃ hands one Cl to a metal atom, and leaves with one of the surface's halogen atoms", "what_changes": "the face or the site", "here": "ZnF₂(110)"}, {"series": "On the (110) face of a rutile difluoride, BCl₃ hands one Cl to a metal atom, and leaves with one of the surface's halogen atoms", "what_changes": "the compound", "here": "ZnF₂"}, {"series": "On ZnF₂(110), a reagent hands one Cl to one Zn atom, and leaves with one of the surface's halogen atoms", "what_changes": "the reagent", "here": "BCl₃"}, {"series": "On ZnF₂(110), MCl₃ hands one Cl to one Zn atom, and leaves with one of the surface's halogen atoms", "what_changes": "the central atom M", "here": "B"}, {"series": "On ZnF₂(110), a compound of B hands one Cl to one Zn atom, and leaves with one of the surface's halogen atoms", "what_changes": "the ligands that stay", "here": "BCl₃"}, {"series": "On ZnF₂(110), BCl₃ hands one Cl after another to one Zn atom", "what_changes": "the number that the atom has already", "here": 0}, {"series": "On ZnF₂(110), BL₃ hands one L to one Zn atom, and leaves with one of the surface's halogen atoms", "what_changes": "the ligand L", "here": "Cl"}], "method": {"slab": "The slab was cut from the crystal, at r²SCAN+rVV10's lattice, as a stoichiometric and nonpolar one whose ending the learned potential PET-MAD chose. Both its sides were relaxed in r²SCAN+rVV10 before its lowest atoms were held. For this record DFT relaxed all but the 40 held atoms of the slab's 144 (Zn₄₈F₉₆), in a periodic cell of 13.24 by 14.13 Å at 62° (1.65 nm²) that is 25 Å high.", "dft": "Plane-wave PAW DFT, with a cutoff of 570 eV (around which the plane waves fade out), the Γ point alone, Gaussian smearing of 0.02 eV and a dipole correction. Each gas is one molecule in a box, at the same cutoff. Structures were converged on r²SCAN+rVV10's own forces, to 0.03 eV/Å unless a doubt says otherwise, by our optimiser, in which a learned potential only chooses the next point. Each energy is then a single point with a search for lower electronic states, magnetic ones included. The values in HSE06-D3(BJ), rev-vdW-DF2, RPBE and ωB97M-V are such single points on r²SCAN+rVV10's structures, and not those methods' own minima or saddles. RPBE has no dispersion term, so can put a state that dispersion binds, as it does a large adsorbed molecule, far too high.", "search": "Paths were searched with the potential PET-MAD (PET-MAD-S 1.6, learned from r²SCAN without spin), with D3(BJ) added. From 48 choices of reacting atoms it relaxed 289 poses with the bonds half made, tried to climb from 27 of them to saddles, and drove the bonds from 30 other starts, and found 43 paths, repeats included. The choices were of these sorts: B goes to a bridging F that isn't bonded to that Zn atom; B goes to a bridging F of the same Zn atom. 6 of the lowest paths were then tried in the DFT run that was kept. The record gives one that runs downhill from the gas if there is one, and otherwise the lowest, preferring those without side reactions. A lower path, or another reaction altogether, may exist. Any barrier between the gas and the path's start wasn't searched for in DFT. Where a path's products lie above its saddle, it was ranked mostly by their energy in the potential. The potential also searched for deeper bound states, from about 30 starts in which the ligand had already passed. DFT relaxed the deeper bound state itself from a given start, which an earlier calculation of this case had met.", "zero_point_terms": "They are harmonic, from the vibrations of 20 atoms at and around the reacting bonds, with all the others held.", "warnings": "The optimiser's points go through the program's interface for dynamics, which can warn of a trajectory's energy whenever the search jumps to an unrelated structure. A real change of electronic state at a given structure shows against its single point, and is then listed as a doubt."}, "known_errors": ["This sort missed our check against the temperatures at which chlorosilanes begin to exchange Cl for F on fluoride powders, which tests only an order. Over 14 cases, the path's highest point over the free reagent in r²SCAN+rVV10 put 16 of 22 like pairs (73%) in the measured order, where the mark was 75% and chance gives 50%. No other reagent or sort of surface was tested. Si(CH₃)₄, which doesn't react, lay above SiCl₄ on 5 of the 5 fluorides that have both values, where the mark was 5 of 6. No single step's measured barrier was found.", "A search with twice the effort and another seed led DFT to a highest saddle or a product over 0.1 eV lower in 8 of 28 repeated cases (by up to 1.19 eV), and to another sort of outcome in 3. On bare oxides alone, it found a lower one in 4 of 7. A finer k-mesh changed 14 cases' energies by 0.003 eV on average (0.4% of their mean size), and by at most 0.01.", "Molecules and crystals passed our check of the changes between like cases, against measured or tabulated enthalpies, which include the vibrations that these energies lack. r²SCAN+rVV10's mean errors, with their shares of the enthalpies' mean size, were 0.17 eV (5%) for 19 sublimations of halides, 0.10 eV (9%) for 13 gaseous dimers and adducts, 0.31 eV (33%) for 9 gas reactions that each exchange two to four F for Cl (half of it from InF₃ alone) and 0.33 eV (35%) for 4 reactions that form gaseous acetylacetonates. In the first two groups its values mostly lie above the enthalpies. On r²SCAN+rVV10's structures the four shares were 4, 8, 50 and 52% in HSE06-D3(BJ); 11, 10, 39 and 46% in rev-vdW-DF2; 43, 42, 41 and 53% in RPBE; 4, 5, 35 and 24% in ωB97M-V.", "Energies are electronic ones, extrapolated to no smearing, with no zero-point, thermal or entropy terms and no spin–orbit coupling. They hold for this slab and coverage, and the slab's size wasn't varied for this case."], "reacting_bonds": {"site_and_mechanism": "B goes to a bridging F that isn't bonded to that Zn atom", "bonds_to_form": ["Cl146–Zn43", "B145–F130"], "bonds_to_break": ["B145–Cl146"], "bonds_free_to_break_or_stay": ["F130–Zn22", "F130–Zn24"]}, "outcome": "No saddle was found on this path. The atoms were dragged into the product's bonding, and fell out of it when they were let go. So as far as it was followed, this path needs only the rise to the products apart. The rest of the way to the gas wasn't calculated. Off this path, a larger rise is the leaving molecule's desorption (with any later settling of the surface), after the exchange, from the most strongly bound state that was found.", "values": [{"quantity": "rise with no saddle", "definition": "The energy of the products apart less that of the adsorbed complex. r²SCAN+rVV10 found no saddle on the way. The other methods didn't test for one.", "eV": {"r²SCAN+rVV10": 0.49, "HSE06-D3(BJ)": 0.41, "rev-vdW-DF2": 0.22, "RPBE": -0.62, "ωB97M-V": 0.38}, "agreement": "The slab's 4 methods with dispersion span 0.27 eV, or 55% of r²SCAN+rVV10's value. RPBE, without dispersion, has the opposite sign to r²SCAN+rVV10.", "zero_point_term_to_add_eV": {"r²SCAN+rVV10": -0.04}}, {"quantity": "largest rise", "definition": "Each method's own largest rise from one state to a later one, between the reactants and the products, among the path's states that it calculated. In r²SCAN+rVV10 it's from the adsorbed complex to the products apart.", "eV": {"r²SCAN+rVV10": 0.49, "HSE06-D3(BJ)": 0.41, "rev-vdW-DF2": 0.22, "RPBE": 0.0, "ωB97M-V": 0.38}, "agreement": "The slab's 4 methods with dispersion span 0.27 eV, or 55% of r²SCAN+rVV10's value.", "zero_point_term_to_add_eV": {"r²SCAN+rVV10": -0.04}}, {"quantity": "adsorption energy", "definition": "The energy of the adsorbed complex less that of the reactants apart. It's negative where the gas binds. That state is a chemically bound adduct, with B145–F131 formed. Only places near the reacting sites were searched.", "eV": {"r²SCAN+rVV10": -1.35, "HSE06-D3(BJ)": -1.25, "rev-vdW-DF2": -1.06, "RPBE": 0.0, "ωB97M-V": -1.29}, "agreement": "The slab's 4 methods with dispersion agree on the sign, and span 0.29 eV, or 21% of r²SCAN+rVV10's value.", "zero_point_term_to_add_eV": {"r²SCAN+rVV10": 0.05}}, {"quantity": "reaction energy", "definition": "The energy of the products apart less that of the reactants apart. It's negative where the step releases energy. The surface after was relaxed from this path's end, and may not be in its lowest form.", "eV": {"r²SCAN+rVV10": -0.86, "HSE06-D3(BJ)": -0.84, "rev-vdW-DF2": -0.84, "RPBE": -0.62, "ωB97M-V": -0.91}, "agreement": "The slab's 4 methods with dispersion agree on the sign, and span 0.07 eV, or 8% of r²SCAN+rVV10's value. RPBE, without dispersion, has the same sign as r²SCAN+rVV10.", "zero_point_term_to_add_eV": {"r²SCAN+rVV10": 0.01}}, {"quantity": "energy of the deepest bound state that was found", "definition": "From the reactants apart. DFT relaxed it from a given start. The way into it wasn't calculated. In it the exchange is done, and the molecule that is to leave is still adsorbed. It has the bonds Zn22–Cl146 2.25, Zn24–Cl146 2.37, Zn41–Cl148 2.39, Zn42–Cl147 2.35, F129–B145 1.40, F130–B145 1.33, B145–Cl147 1.92 and B145–Cl148 1.94 Å.", "eV": {"r²SCAN+rVV10": -2.4, "HSE06-D3(BJ)": -2.3, "rev-vdW-DF2": -2.03, "RPBE": -0.82, "ωB97M-V": -2.32}, "agreement": "The slab's 4 methods with dispersion agree on the sign, and span 0.37 eV, or 15% of r²SCAN+rVV10's value. RPBE, without dispersion, has the same sign as r²SCAN+rVV10."}, {"quantity": "rise from that state", "definition": "The energy of the leaving gas and the surface after the step, less that state's. It is the leaving molecule's desorption (with any later settling of the surface), after the exchange, from the most strongly bound state that was found. It matters only if the molecule reaches that state. The other values count from the path's own states.", "eV": {"r²SCAN+rVV10": 1.54, "HSE06-D3(BJ)": 1.46, "rev-vdW-DF2": 1.19, "RPBE": 0.2, "ωB97M-V": 1.42}, "agreement": "The slab's 4 methods with dispersion span 0.35 eV, or 23% of r²SCAN+rVV10's value."}], "notes": ["DFT also converged a saddle of a proposed path, at -0.89 eV from the reactants apart, which isn't on the path that is given.", "The first search's path had its top at -0.73 eV from the reactants apart in r²SCAN+rVV10, and a saddle at which none of the step's bonds was clearly changing. So the search was repeated from another seed. This record gives the second path. The first's reaction energy is -0.86 eV."], "states": {"about": "All of these are r²SCAN+rVV10's, unless a key names another method. An atom's number is its place in the cell, and a bonded neighbour is any atom within about 1.3 times the sum of the covalent radii, which at a saddle can be a mere contact. Energies count from the surface before the step, with any arriving gas far away. Stiff vibrations are the harmonic ones above 1300 cm⁻¹, of the atoms around the reacting bonds alone. A slab's gap and edges are those of the whole thin slab at its k-points, surface states and underside included, so they aren't the material's own. Where a molecule has no bound empty level, its LUMO is a state of its box. The dipole is the whole cell's, and is positive where its positive end is on top.", "in_order": [{"state": "the surface before the step", "is": "a minimum", "lengths_Å": {"F130–Zn22": 1.93, "F130–Zn24": 1.93}, "bonded_neighbours_Å": {"Zn22": "F129 1.93, F130 1.93, F97 2.08, F96 2.09, F98 2.12, F95 2.12", "Zn24": "F131 1.93, F130 1.93, F100 2.08, F99 2.09, F98 2.12, F101 2.12", "Zn43": "F87 1.96, F100 2.00, F97 2.00, F120 2.00, F123 2.00", "F130": "Zn24 1.93, Zn22 1.93"}, "bader_charges_e": {"Zn22": 1.52, "Zn24": 1.52, "Zn43": 1.52, "F130": -0.75}, "gap_eV": {"r²SCAN+rVV10": 3.8, "HSE06-D3(BJ)": 5.56}, "band_edges_from_the_vacuum_eV": {"r²SCAN+rVV10": {"highest_filled": -8.33, "lowest_empty": -4.53}, "HSE06-D3(BJ)": {"highest_filled": -9.63, "lowest_empty": -4.06}}, "dipole_e_Å": -0.01}, {"state": "the arriving gas", "is": "a molecule of BCl₃", "lengths_Å": {"B145–Cl146": 1.74}, "bonded_neighbours_Å": {"B145": "Cl146 1.74, Cl147 1.74, Cl148 1.74", "Cl146": "B145 1.74"}, "bader_charges_e": {"B145": 2.12, "Cl146": -0.71}, "homo_lumo_gap_eV": {"r²SCAN+rVV10": 5.6, "HSE06-D3(BJ)": 6.52}}, {"state": "the adsorbed complex", "is": "a minimum off the path, the lowest that was found with the gas whole, which may lie at another site", "energy_eV": -1.35, "lengths_Å": {"B145–Cl146": 1.94, "B145–F131": 1.4, "Cl147–Zn44": 2.35}, "bonded_neighbours_Å": {"Zn44": "F123 2.01, F91 2.02, F126 2.04, F100 2.06, F103 2.10, Cl147 2.35", "F131": "B145 1.40, Zn24 2.27", "B145": "F131 1.40, Cl148 1.78, Cl147 1.92, Cl146 1.94", "Cl146": "B145 1.94, Zn43 2.39", "Cl147": "B145 1.92, Zn44 2.35"}, "bader_charges_e": {"Zn44": 1.47, "F131": -0.86, "B145": 2.19, "Cl146": -0.63, "Cl147": -0.63, "sum over the atoms from the gas": 0.21}, "gap_eV": {"r²SCAN+rVV10": 3.47, "HSE06-D3(BJ)": 4.59}, "dipole_e_Å": -0.24, "other_bonds_since_the_reactants": "Zn44–Cl147 and F131–B145 formed, and Zn26–F131 parted"}, {"state": "the path's start", "is": "a minimum", "energy_eV": -1.1, "lengths_Å": {"Cl146–Zn43": 2.32, "B145–F130": 1.47, "B145–Cl146": 1.99, "F130–Zn22": 2.26, "F130–Zn24": 2.26}}, {"state": "the path's end", "is": "no minimum, but the point to which the atoms were dragged", "energy_eV": -0.97, "lengths_Å": {"Cl146–Zn43": 2.24, "B145–F130": 1.42, "B145–Cl146": 2.37, "F130–Zn22": 2.32, "F130–Zn24": 2.32}}, {"state": "the surface after the step", "is": "a minimum", "lengths_Å": {"Cl146–Zn43": 2.54}, "bonded_neighbours_Å": {"Zn22": "F129 1.93, F97 2.04, F98 2.07, F95 2.08, F96 2.09, Cl146 2.43", "Zn24": "F131 1.92, F100 2.04, F98 2.07, F101 2.09, F99 2.09, Cl146 2.43", "Zn43": "F87 2.03, F97 2.07, F100 2.07, F120 2.07, F123 2.07, Cl146 2.54", "Cl146": "Zn24 2.43, Zn22 2.43, Zn43 2.54"}, "bader_charges_e": {"Zn22": 1.48, "Zn24": 1.48, "Zn43": 1.48, "Cl146": -0.6}, "gap_eV": {"r²SCAN+rVV10": 3.8, "HSE06-D3(BJ)": 5.43}, "band_edges_from_the_vacuum_eV": {"r²SCAN+rVV10": {"highest_filled": -8.27, "lowest_empty": -4.47}, "HSE06-D3(BJ)": {"highest_filled": -9.43, "lowest_empty": -4.0}}, "dipole_e_Å": 0.06, "other_bonds_since_the_reactants": "Zn22–Cl146 and Zn24–Cl146 formed"}, {"state": "the leaving gas", "is": "a molecule of BCl₂F", "lengths_Å": {"B145–F130": 1.31}, "stiff_vibrations_per_cm": [1323], "bonded_neighbours_Å": {"F130": "B145 1.31", "B145": "F130 1.31, Cl147 1.74, Cl148 1.74"}, "bader_charges_e": {"F130": -0.84, "B145": 2.27}, "homo_lumo_gap_eV": {"r²SCAN+rVV10": 6.59, "HSE06-D3(BJ)": 7.53}}]}, "structures": {"about": "Positions in Å of the reacting groups and the atoms that hold them, with the vacuum along +z. The minima and saddles are r²SCAN+rVV10's. The slab is periodic in its plane, so two bonded atoms may be printed a cell apart.", "the path's start": "Zn22 13.29 4.57 13.85; Zn24 13.29 7.91 13.85; Zn43 10.01 6.24 14.00; F87 9.87 6.24 11.95; F95 13.44 3.04 12.50; F96 15.32 4.72 14.12; F97 11.28 4.61 13.74; F98 13.39 6.24 12.70; F99 15.32 7.77 14.12; F100 11.28 7.88 13.74; F101 13.44 9.44 12.50; F120 8.76 4.63 14.00; F123 8.76 7.85 14.00; F129 13.27 3.09 15.05; F130 12.94 6.24 15.34; F131 13.27 9.39 15.05; B145 12.32 6.24 16.67; Cl146 10.36 6.24 16.29; Cl147 12.71 4.72 17.53; Cl148 12.71 7.76 17.53", "the surface after the step": "Zn22 13.25 4.62 13.90; Zn24 13.25 7.87 13.90; Zn43 10.29 6.24 13.88; F87 9.84 6.24 11.90; F95 13.51 3.06 12.53; F96 15.33 4.73 14.15; F97 11.27 4.49 13.42; F98 13.44 6.24 12.63; F99 15.33 7.75 14.15; F100 11.27 8.00 13.42; F101 13.51 9.42 12.53; F120 8.91 4.73 14.20; F123 8.91 7.75 14.20; F129 13.21 3.11 15.09; F131 13.21 9.38 15.09; Cl146 12.30 6.24 15.44", "the deeper bound state": "Zn22 13.28 4.80 13.80; Zn24 13.31 7.87 14.05; Zn41 10.04 0.02 13.98; Zn42 9.94 3.13 13.90; Zn43 10.00 6.26 13.75; F87 9.83 6.27 11.80; F95 13.41 3.12 12.78; F96 15.33 4.65 14.05; F97 11.27 4.71 13.65; F98 13.42 6.36 12.57; F99 15.38 7.79 14.12; F100 11.26 7.81 13.83; F101 13.39 9.38 12.58; F120 8.73 4.77 13.93; F123 8.80 7.81 14.11; F129 12.51 2.36 15.72; F130 11.81 2.12 17.88; F131 13.20 9.42 15.16; B145 11.46 2.07 16.60; Cl146 13.15 6.11 15.63; Cl147 10.08 3.35 16.24; Cl148 10.66 0.34 16.27"}, "run_times": ["search for a molecule's low forms with the learned potential OrbMol-v2, 2 runs (4 atoms): 10 to 11 s each on 8 vCPUs (AMD EPYC).", "search for the step's paths with the learned potential PET-MAD and D3(BJ), 2 runs (148 atoms): 2,428 to 3,910 s each on 16 vCPUs (AMD EPYC).", "r²SCAN+rVV10 relaxation, with the learned potential PET-MAD choosing the steps, 17 runs (144 to 148 atoms): 40 to 335 s each on 16 vCPUs (AMD EPYC, AMD EPYC 9755, Intel Xeon, Intel Xeon Platinum 8488C).", "r²SCAN+rVV10 single point, with a search for lower electronic states, 22 runs (144 to 148 atoms): 64 to 235 s each on 16 vCPUs (AMD EPYC, AMD EPYC 9755, Intel Xeon, Intel Xeon 6975P-C).", "r²SCAN+rVV10 relaxation of a molecule in the DFT code, with the learned potential PET-MAD choosing the steps, 4 runs (4 atoms): 17 to 58 s each on 8 vCPUs (AMD EPYC, Intel Xeon).", "r²SCAN+rVV10 single point of a molecule in the DFT code, with a search for lower electronic states, 6 runs (4 atoms): 17 to 50 s each on 8 vCPUs (AMD EPYC, Intel Xeon).", "r²SCAN+rVV10 search for saddles and their ends in the DFT code, with the learned potential PET-MAD choosing the steps, 3 runs (148 atoms): 1,590 to 2,760 s each on 16 vCPUs (AMD EPYC, Intel Xeon).", "rev-vdW-DF2 single point of a molecule in the DFT code, with a search for lower electronic states, 4 runs (4 atoms): 12 to 36 s each on 8 vCPUs (AMD EPYC).", "RPBE single point of a molecule in the DFT code, with a search for lower electronic states, 4 runs (4 atoms): 7 to 18 s each on 8 vCPUs (AMD EPYC).", "HSE06-D3(BJ) single point of a molecule in the DFT code, with a search for lower electronic states, 4 runs (4 atoms): 13 to 36 s each on 8 vCPUs (AMD EPYC).", "ωB97M-V single point of a molecule in the DFT code, with a search for lower electronic states, 4 runs (4 atoms): 33 to 93 s each on 8 vCPUs (AMD EPYC).", "rev-vdW-DF2 single point, with a search for lower electronic states, 5 runs (144 to 148 atoms): 43 to 142 s each on 16 vCPUs (AMD EPYC, AMD EPYC 9755, Intel Xeon).", "RPBE single point, with a search for lower electronic states, 5 runs (144 to 148 atoms): 31 to 83 s each on 16 vCPUs (AMD EPYC, AMD EPYC 9755).", "HSE06-D3(BJ) single point, with a search for lower electronic states, 3 runs (144 atoms): 15 to 18 s each on one H200.", "ωB97M-V single point, with a search for lower electronic states, 4 runs (144 to 148 atoms): 37 to 49 s each on one H100.", "rev-vdW-DF2 single points on 4 structures in the DFT code, with a search for lower electronic states (148 atoms): 343 s on 16 vCPUs (AMD EPYC).", "RPBE single points on 4 structures in the DFT code, with a search for lower electronic states (148 atoms): 209 s on 16 vCPUs (AMD EPYC).", "HSE06-D3(BJ) single points on 4 structures in the DFT code, with a search for lower electronic states (148 atoms): 2,090 s on 16 vCPUs (Intel Xeon).", "ωB97M-V single points on 4 structures in the DFT code, with a search for lower electronic states (148 atoms): 6,971 s on 16 vCPUs (Intel Xeon).", "r²SCAN+rVV10 force constants by finite differences in the DFT code, 8 runs (144 to 148 atoms): 1,069 to 2,179 s each on 16 vCPUs (AMD EPYC, Intel Xeon).", "r²SCAN+rVV10 force constants by finite differences in the DFT code, 2 runs (4 atoms): 57 to 60 s each on 8 vCPUs (AMD EPYC).", "rev-vdW-DF2 single points on 2 structures in the DFT code, with a search for lower electronic states (148 atoms): 165 s on 16 vCPUs (AMD EPYC).", "RPBE single points on 2 structures in the DFT code, with a search for lower electronic states (148 atoms): 114 s on 16 vCPUs (AMD EPYC).", "HSE06-D3(BJ) single points on 2 structures in the DFT code, with a search for lower electronic states (148 atoms): 841 s on 16 vCPUs (Intel Xeon).", "ωB97M-V single points on 2 structures in the DFT code, with a search for lower electronic states (148 atoms): 2,815 s on 16 vCPUs (AMD EPYC).", "search for bound states with the learned potential PET-MAD and D3(BJ) (148 atoms): 300 s on 16 vCPUs (Intel Xeon).", "HSE06-D3(BJ) single point, with a search for lower electronic states, 2 runs (148 atoms): 23 to 25 s each on one H100.", "ωB97M-V single point, with a search for lower electronic states (144 atoms): 44 s on one H200.", "search for low forms with the learned potential PET-MAD and D3(BJ) (144 atoms): 1,253 s on 16 vCPUs (Intel Xeon).", "r²SCAN+rVV10 relaxation of a molecule in the DFT code, with the learned potential OrbMol-v2 choosing the steps, 2 runs (4 atoms): 14 to 22 s each on 16 vCPUs (AMD EPYC)."]}